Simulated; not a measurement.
{"formula": "CdAs2", "space_group": "I4_122", "property": "point defect", "of": {"defect": "interstitial H"}, "method": {"name": "HSE06 supercell at one k-point, with the atoms held where r²SCAN+rVV10 left them after a search in PBEsol, and corrected for its size", "program": "VASP 6.6.1, with our DFT code for the band gap and the permittivities, and pydefect 0.10.1 for the correction", "known_error": "Hydrogen's levels were 0.09 eV from measured ones on average in eight semiconductors."}, "notes": ["Charges from +1 to −1 were calculated, in a supercell of 48 atoms whose images lie 11.3 Å apart. There, at one mean-value k-point, away from Γ, VASP relaxed ten defect structures with PBEsol, and then, with r²SCAN+rVV10, the best at each charge that the defect held. A relaxation stops, often at its first step in the second functional, once it is predicted to gain under 4 meV more in the first or 8 meV in the second, and that gain is counted. One that runs out of steps may have up to 50 meV left. The size correction (after Kumagai and Oba) uses a static permittivity of 17.2 to 18.6 by axis.", "Only the nearest neighbours are listed, so longer bonds may be left out.", "A shallow level's depth isn't the hybrid's own, since the model takes its mass and permittivity from the study in r²SCAN."], "caution": "Some of these results are doubtful; see the notes after them.", "structure": {"cell": {"a": 7.981, "c": 4.691}, "sites": [["Cd", "4a", 0, 0, 0], ["As", "8f", 0.4396, 0.25, 0.125]], "relaxed_in": "r²SCAN+rVV10", "starting_structure": "a calculated one from the Materials Project"}, "values": {"host_band_gap_eV": 0.93, "stable_charges": [1, 0], "transition_levels": [{"charges": "+1/0", "above_valence_band_eV": 0.93, "below_conduction_band_eV": 0.0, "kind": "shallow donor"}]}, "ground_state": {"method": "r²SCAN+rVV10", "program": "our DFT code", "energy_above_hull_meV_per_atom": 0, "magnetic_order": "none"}, "notes_on_the_results": {"notes": ["VASP then ran HSE06 on three of the defect's structures and on the perfect cell, with the atoms held. Those are the states that were stable in r²SCAN or might become so, and the hybrid hasn't tested any other charge. The valence-band top is the perfect cell's highest level, moved by r²SCAN's step from its k-point to the true top, and the gap of 0.9 eV is HSE06's by our DFT code.", "As the Fermi level rises through the gap, the defect's charge goes from +1 to 0. (+1/0) is shallow: no deeper state of its electron was found, and a hydrogen-like model with a calculated band mass of 0.23 free-electron masses binds it by under 0.01 eV. No negative state was found to be stable in the gap (though the crossing (+1/−1) lies only 0.31 eV inside the conduction band).", "Counting from the valence-band top, the study from r²SCAN+rVV10's energies, in the same gap, has (+1/0) shallow, under 0.01 eV from the conduction-band bottom by a hydrogen-like model.", "At a charge of +1, it has 1 As at 1.55 Å.", "In HSE06 some of the charge is in a band at a charge of 0, so that state is left out.", "These further numbers aren't settled. A state at a charge of 0 isn't counted, since some of the charge is in a band. If it is counted, then by HSE06's own states, at +1, 0 and −1, (+1/0) lies 0.74 eV inside the conduction band. The energy of so spread an electron depends on the cell. At its one k-point, the perfect crystal's lowest empty level lies 1.01 eV above the conduction-band bottom, and the electron gains up to 0.11 eV by exchange with itself.", "The remaining notes are on the crystal's structure and ground state.", "At its size, the gap in r²SCAN+rVV10 is typically 20 to 40% too narrow, by our tests, and can be under half the real one."]}, "run_times": {"this_property": ["Our DFT code, r²SCAN single point, 2 runs (6 atoms): 3 s (81 k-points) and 14 s (256 k-points) on 4 vCPUs (AMD EPYC).", "Our DFT code, r²SCAN single point with band energies, 3 runs (6 atoms): from 12 s (160 k-points, bands at 6 k-points) to 20 s (160 k-points, bands at 84 k-points) on 4 vCPUs (AMD EPYC), summing to 46 s.", "Our DFT code, HSE06 single point with band energies (6 atoms, 6×6×6 k-mesh, bands at 3 k-points): 85 s on 16 vCPUs (AMD EPYC).", "Our DFT code, r²SCAN DFPT Γ-point phonons, permittivity and Born charges with their ground state (6 atoms, 160 k-points, 1,215-point k-mesh for the density and further k-points of its own for the field's response): 59 s on 16 vCPUs (AMD EPYC).", "pydefect, finite-size charge corrections, 12 runs: 2 to 3 s each on 4 vCPUs (Intel Xeon), summing to 26 s.", "Its runs, timed or not, include those on the perfect crystal, and the semilocal search for the defect's structures."]}}